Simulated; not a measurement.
{"formula": "Y2ZrCu4Si4", "space_group": "Immm", "property": "Bader charges", "method": {"name": "r²SCAN, with Bader's analysis of the density", "program": "our DFT code", "known_error": "In our tests on over 100 crystals, our DFT code's and VASP's mean charges of an element differed by 0.01 e in the median, and by about 0.3 e at most, in perchlorates, where our DFT code's match a calculation with all the electrons."}, "notes": ["Sites are numbered by element in the order of the structure's list, and are given only where an element's atoms differ by 0.05 e or more.", "A Bader charge is not an oxidation state: in a salt it's usually smaller, and in an alloy it also counts how the atoms share the space.", "Our own script averages the atoms' charges, and gives any maximum of the density on a bond between two like atoms of a non-metal or metalloid to those atoms.", "Electrons between the atoms, as in an electride, count as an atom's unless the density has a maximum there."], "structure": {"cell": {"a": 4.099, "b": 6.405, "c": 13.443}, "sites": [["Y", "4i", 0, 0, 0.3702], ["Zr", "2b", 0, 0.5, 0.5], ["Cu", "8l", 0, 0.1893, 0.168], ["Si", "4g", 0, 0.3056, 0], ["Si", "4j", 0.5, 0, 0.2122]], "relaxed_in": "r²SCAN", "starting_structure": "a calculated one from the Open Quantum Materials Database"}, "values": {"mean_charges_e": {"Y": 1.64, "Zr": 1.53, "Cu": -0.35, "Si": -0.85}, "charges_of_unlike_sites_e": {"Si1": -1.06, "Si2": -0.65}, "mean_basin_volumes_Å3": {"Y": 14.1, "Zr": 15.4, "Cu": 13.9, "Si": 19.3}}, "ground_state": {"method": "r²SCAN", "program": "our DFT code", "energy_above_hull_meV_per_atom": 38, "magnetic_order": "none"}, "run_times": {"this_property": ["Our DFT code, r²SCAN single point with Bader charges (11 atoms, 480 k-points): 38 s on 4 vCPUs (AMD EPYC)."]}}